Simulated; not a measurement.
{"formula": "YRuO4", "space_group": "P2_1/c", "property": "Mössbauer parameters", "of": {"nucleus": "99Ru"}, "method": {"name": "r²SCAN", "program": "dft", "known_error": "In our tests its isomer shifts missed 11 measured ones by 0.06 mm/s on average, of a range of 1.9."}, "notes": ["The parameters are for atoms at rest. Velocities are for the γ ray of 89.4 keV. The coupling is eQVzz, for the excited level's tabulated quadrupole moment Q of +231 mb (Stone, IAEA, INDC(NDS)-0833, 2021).", "The hyperfine field rests on the calculated magnetic order, leaves out its orbital and dipolar parts, which can be as large, and isn't given as a value. In our tests on two oxides, with parallel spins, it was 0.9 and 2.9 times the measured one.", "The isomer shift is against Ru metal, from the density at the nucleus by a straight line that is fitted to the measured shifts of 11 sites. Four of those are complex ions, which we calculated in salts of our own choice. We haven't compared this nucleus's calculated couplings with measured ones.", "The gradients are those of the magnetic state, whose order, uneven filling of the orbitals or slight distortion can give a site a gradient or an asymmetry that the structure's symmetry forbids.", "The gradient at Ru depends on how its open d shell is filled, which spin–orbit coupling, left out here, can change. In our tests on four salts of Fe with nearly degenerate d orbitals, the splittings were mostly 1.6 to 3 times too large.", "The remaining notes are on the crystal's structure and ground state.", "r²SCAN can choose the wrong magnetic order, or give one to a crystal that really has none."], "caution": "The crystal's structure or ground state is in some doubt; see the notes after the results.", "values": {"sites": {"Ru": {"isomer_shift_mm_per_s": 0.05, "quadrupole_coupling_mm_per_s": 0.25, "Vzz_1e21_V_per_m2": 3.28, "asymmetry": 0.31, "Vzz_axis": "at 79° to its shortest bond (to O)", "contact_hyperfine_field_T": null}}}, "structure": {"cell": {"a": 7.444, "b": 5.297, "c": 7.377, "beta": 99.27}, "sites": [["Y", "4e", 0.1546, 0.218, 0.3945], ["Ru", "4e", 0.3365, 0.7286, 0.1975], ["O", "4e", 0.1113, 0.5184, 0.1746], ["O", "4e", 0.1833, 0.0046, 0.1221], ["O", "4e", 0.3309, 0.6351, 0.9436], ["O", "4e", 0.4373, 0.0997, 0.8017]], "relaxed_in": "r²SCAN", "starting_structure": "a calculated one from the Alexandria database"}, "ground_state": {"method": "r²SCAN", "program": "dft", "energy_above_hull_meV_per_atom": 0, "magnetic_order": "antiferromagnetic"}, "notes_on_the_results": {"notes": ["At Ru the calculation gives a contact hyperfine field of size 48.7 T.", "By Löwdin's projections, Ru's d orbitals hold 5.95 electrons, and dxy + dx²−y² − (dxz + dyz)/2 − dz² is +0.01, with z along the axis of Vzz. These counts move charge from anions to cations, so they compare only between sites with like neighbours, and to about 0.03 electron. A positive imbalance makes Vzz more positive, but uneven p orbitals, which aren't counted, often outweigh it.", "The remaining notes are on the crystal's structure and ground state.", "Without a U, the gap in r²SCAN of a compound with moments on an open d shell can be several times too narrow.", "The ground state leaves out spin–orbit coupling, which is strong on Ru, and can change or remove the moments, and with them the order and any gap."]}, "run_times": {"this_property": ["r²SCAN single point with electric field gradients (48 atoms, 64 k-points, spin-polarised): 46 s on 16 vCPUs (AMD EPYC).", "r²SCAN single point (48 atoms, 64 k-points, spin-polarised): 66 s on 16 vCPUs (AMD EPYC).", "Together these used 30 vCPU-minutes."]}}